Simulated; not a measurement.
{"material": "amorphous Sb₂₉Se₇₁", "nominal_atomic_percent": {"Sb": 29.0, "Se": 71.0}, "how_its_cells_were_made": "A learned potential (a NEP) cooled 6 melts of about 100 atoms (starting temperature 1200 K) at 0.7 to 2.1 K/ps, under 0.3 GPa, and another, PET-MAD, annealed them. VASP, in r²SCAN+rVV10 without spin, then relaxed each glass's atoms and volume at 0 K. The melts were cooled under a load, which was chosen to bring six trial glasses near their measured densities. So fast a quench leaves more disorder than a real glass has, and the composition may really crystallise or unmix.", "cell": "Number 5 of 6. One cell's values scatter about the glass's.", "atoms_in_the_cell": {"Sb": 28, "Se": 69}, "structure": {"method": "A learned potential's quench, last relaxed in r²SCAN+rVV10 by our DFT code.", "cubic_cell_side_angstrom": 14.302, "positions_angstrom": {"Sb": [[5.63, 6.17, 9.88], [8.84, 8.64, 11.04], [8.06, 1.11, 7.23], [5.11, 10.2, 3.46], [5.3, 4.26, 5.21], [0.06, 13.31, 7.79], [2.03, 2.86, 11.5], [4.33, 9.78, 11.57], [11.75, 6.82, 8.72], [11.62, 8.1, 5.08], [3.5, 1.35, 3.89], [11.95, 13.27, 10.92], [6.35, 12.06, 7.06], [0.06, 6.83, 2.39], [7.42, 6.87, 3.64], [13.6, 13.88, 0.07], [2.21, 13.33, 11.8], [1.78, 12.49, 4.15], [12.44, 3.84, 0.66], [8.91, 10.67, 3.74], [5.64, 12.64, 0.13], [9.36, 12.96, 0.14], [7.93, 13.2, 10.35], [11.59, 0.24, 3.14], [1.85, 8.09, 5.24], [2.13, 9.87, 8.71], [0.01, 3.2, 3.86], [11.65, 7.13, 12.96]], "Se": [[13.61, 12.04, 12.54], [5.34, 12.67, 3.04], [8.53, 4.58, 3.29], [13.34, 8.94, 13.79], [13.9, 6.02, 10.32], [6.07, 0.07, 8.51], [5.37, 3.74, 7.83], [8.89, 5.15, 12.75], [3.31, 10.35, 5.37], [4.67, 9.55, 8.95], [13.89, 5.77, 4.74], [5.65, 4.09, 11.54], [11.63, 6.2, 1.3], [3.0, 6.28, 10.07], [1.75, 9.68, 11.28], [9.23, 7.56, 7.28], [5.07, 12.24, 11.56], [9.23, 2.97, 12.11], [2.41, 12.48, 8.6], [2.28, 13.03, 0.22], [12.92, 1.84, 6.27], [0.65, 4.07, 1.38], [12.48, 4.33, 11.12], [9.17, 13.97, 2.62], [4.74, 5.03, 1.67], [2.75, 3.65, 4.89], [11.73, 3.1, 3.06], [5.84, 2.92, 1.12], [11.05, 10.94, 0.91], [7.26, 2.67, 10.66], [11.94, 3.54, 7.59], [5.75, 7.67, 12.09], [7.59, 10.94, 0.27], [13.16, 8.37, 7.22], [2.6, 7.42, 2.88], [8.46, 5.32, 7.09], [6.96, 9.76, 5.34], [10.74, 10.52, 5.55], [9.7, 0.53, 9.22], [13.48, 9.08, 3.38], [0.64, 7.32, 14.09], [2.42, 5.65, 7.87], [3.87, 6.89, 6.45], [1.62, 2.71, 8.87], [3.86, 1.07, 11.84], [3.09, 13.96, 5.84], [11.13, 0.29, 5.79], [2.04, 10.69, 0.39], [6.42, 6.58, 1.23], [8.1, 11.15, 8.76], [3.96, 1.66, 1.17], [12.76, 12.07, 1.97], [14.08, 11.85, 5.68], [4.13, 9.76, 0.02], [11.21, 0.55, 13.91], [9.72, 4.34, 5.37], [7.4, 0.24, 13.75], [12.76, 2.52, 9.66], [9.4, 8.3, 13.56], [12.74, 11.67, 8.99], [0.92, 0.61, 2.99], [9.35, 8.29, 2.68], [8.18, 13.31, 5.67], [11.43, 8.77, 10.48], [9.92, 11.84, 11.79], [0.25, 0.99, 11.85], [6.01, 1.83, 4.61], [8.87, 6.04, 10.51], [3.78, 2.03, 8.23]]}}, "density": {"method": "The volume that VASP's r²SCAN+rVV10 gave after the learned potential's quench.", "known_error": "It was about 4% under the measured density in 32 chalcogenide glasses and films.", "g_per_cm3": 5.03}, "thermal_conductivity": {"method": "Calculated by the harmonic theory of Allen and Feldman, in r²SCAN+rVV10 without spin, by our plane-wave PAW DFT code. That relaxed the cell's atoms again at its volume, to 0.003 eV/Å, and found its force constants by perturbation theory, at 300 eV and Γ. They were interpolated to 4×4×4 wavevectors. The long-ranged forces of the Born charges are left out in this cell, where the filled and empty levels at that k-point, which may be a defect's, lie within 0.5 eV, and the levels there are smeared by 0.05 eV. A mode's diffusivity sums its couplings to the others by the heat flux, and we gave that sum's delta function a Gaussian's standard deviation of 0.34 meV, which is four spacings of the lower half of the modes. The modes have Bose–Einstein statistics, and the structure is frozen at every temperature. Anharmonicity, the long free paths of sound waves, any electrons' heat and a film's interfaces are left out.", "known_error": "It usually reads low, and it failed its check on changes. For about 35 chalcogenide glasses and films at room temperature, it gave a median of about 0.75 of the measured value, and 0.6 to 1.15 for eight in ten. Most bulk selenides read about 0.7, as did Ge₂Sb₂Te₅, the best-measured film, while one laboratory's films and two Te-rich glasses mostly read high. It followed the changes among bulk Ge–Ga–Se glasses, but among like tellurides it did worse than assuming none. Other temperatures are unchecked, and many such glasses soften or crystallise below 600 K.", "at_300_k_w_per_m_k": 0.149, "along_x_y_and_z_at_300_k_w_per_m_k": [0.156, 0.147, 0.143], "by_temperature_w_per_m_k": {"100 K": 0.136, "150 K": 0.143, "200 K": 0.146, "250 K": 0.148, "300 K": 0.149, "400 K": 0.15, "500 K": 0.15, "600 K": 0.15}}, "notes_on_the_results": {"remarks": ["1 of the 6 melts showed Bragg peaks at first, and ended amorphous only when cooled again, faster."]}, "run_times": ["r²SCAN+rVV10 relaxation, perturbation theory and Allen–Feldman sums in our DFT code (97 atoms): 996 s on 16 vCPUs (AMD EPYC)."]}